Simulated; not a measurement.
{"formula": "Ag1.75Cu0.25CdSiS4", "space_group": "Pmn2_1", "property": "random alloy", "of": {"alloy": "(Ag1-xCux)2CdSiS4", "x": 0.125}, "method": {"name": "r²SCAN on a special quasirandom cell of 128 atoms, at 0 K and without the entropy of mixing; the gap is HSE06's without spin–orbit coupling, self-consistent on one k-point, plus what a dense mesh adds in the end members, and with degenerate band edges averaged", "program": "The DFT code, and icet 4.0 for the arrangement", "known_error": "In our tests on 80 compounds of Cu or Ag, HSE06 missed the measured gap by 0.35 eV on average, and was usually too narrow."}, "notes": ["In our tests two codes' mixing energies differed by up to 1.3 meV per atom, which here would be 0.05 eV in the interaction parameter.", "The cell holds only 4 Cu atoms, so it is a rough stand-in for a random alloy, above all for the bowing.", "The distances are means over each shared site's 4 nearest atoms.", "The formation energy is relative to fcc Ag, fcc Cu, hcp Cd, diamond Si and orthorhombic S₈."], "structure": {"cell": {"a": 7.658, "b": 6.951, "c": 6.559}, "sites": [[{"Ag": 0.875, "Cu": 0.125}, "4b", 0.2412, 0.1735, 0], ["Cd", "2a", 0, 0.3611, 0.4831], ["Si", "2a", 0, 0.6772, 0.9844], ["S", "2a", 0, 0.3896, 0.8723], ["S", "2a", 0, 0.6854, 0.3091], ["S", "4b", 0.2258, 0.8292, 0.8777]], "relaxed_in": "r²SCAN", "starting_structure": "one between the relaxed Ag2CdSiS4 and Cu2CdSiS4, both begun in the structure of Ag2CdSiS4, which is a calculated one from the Materials Cloud three-dimensional crystals database, as copied in the data set Massive Atomic Diversity"}, "values": {"band_gap_eV": 2.21, "band_gap_with_spin_orbit_eV": 2.2, "gap_type": "direct", "valence_top_at": "Γ", "conduction_bottom_at": "Γ", "bowing_at_this_x_eV": 0.12, "end_members_gaps_in_this_structure_eV": {"Ag2CdSiS4": 2.2, "Cu2CdSiS4": 2.34}, "mixing_energy_meV_per_atom": 5.0, "interaction_parameter_eV_per_shared_site": 0.182, "formation_energy_eV_per_atom": -0.579, "density_g_per_cm3": 4.5, "volume_Å3_per_atom": 21.82, "volume_above_vegards_law_percent": -0.1, "mean_nearest_neighbour_distances_Å": {"Ag–S": 2.55, "Cu–S": 2.35}}, "ground_state": {"method": "r²SCAN", "program": "dft", "energy_above_hull_meV_per_atom": 5}, "notes_on_the_results": {"notes": ["The structure is the supercell's average, in Ag2CdSiS4's symmetry, and the atoms lie up to 0.29 Å from its sites. A learned potential took the relaxation's first steps, and DFT finished it."]}, "run_times": {"this_property": ["r²SCAN single point, 2 runs (16 atoms): 17 s (36 k-points, spin-polarised) and 30 s (120 k-points) on 4 vCPUs (AMD EPYC).", "r²SCAN relaxation (16 atoms, 36 k-points, 6 steps): 15 s on 16 vCPUs (AMD EPYC).", "r²SCAN single point with band energies (16 atoms, 36 k-points, bands at 66 k-points): 10 s on 16 vCPUs (AMD EPYC).", "r²SCAN single point with band energies (16 atoms, 36 k-points, bands at 4 k-points): 16 s on 4 vCPUs (AMD EPYC).", "The learned potential PET-MAD, first guess at the structure, which DFT may not use (16 atoms): 9 s on 4 vCPUs (Intel Xeon).", "r²SCAN single point, 5 runs (16 atoms): from 23 s (64 k-points) to 31 s (36 k-points, spin-polarised) on 4 vCPUs (Intel Xeon), summing to 2.3 min.", "r²SCAN relaxation, 3 runs (16 atoms): from 18 s (24 k-points, 2 steps) to 32 s (36 k-points, 6 steps) on 4 vCPUs (Intel Xeon), summing to 72 s.", "r²SCAN relaxation (128 atoms, 2×2×2 k-mesh, 5 steps): 3.9 min on 16 vCPUs (Intel Xeon).", "r²SCAN single point with band energies, 2 runs: 17 s (16 atoms, 36 k-points, bands at 72 k-points) and 59 s (128 atoms, 1 k-point, bands at 2 k-points) on 16 vCPUs (Intel Xeon).", "r²SCAN single point with band energies, 3 runs (16 atoms): from 9 s (36 k-points, bands at 4 k-points) to 30 s (8 k-points, bands at 2 k-points) on 4 vCPUs, summing to 53 s.", "The learned potential PET-MAD, relaxations of the shaken end members, with the choice of their supercell (128 atoms): 89 s on 4 vCPUs (AMD EPYC).", "HSE06 single point with band energies, 4 runs (16 atoms, bands at 2 k-points): from 25 s (36 k-points) to 71 s (8 k-points) on 16 vCPUs (Intel Xeon), summing to 3.1 min.", "icet and the learned potential PET-MAD, search for a special quasirandom structure, and its relaxation to start DFT from (128 atoms): 2.5 min on 4 vCPUs (AMD EPYC).", "r²SCAN+SOC single point with band energies, 2 runs (16 atoms, 8 k-points, bands at 2 k-points): 67 to 72 s each on 4 vCPUs (Intel Xeon).", "HSE06 single point with unfolded bands (128 atoms, 1 k-point, bands at 2 k-points): 26 min on 32 vCPUs (AMD EPYC).", "Together these used 17 vCPU-hours.", "Its runs, timed or not, include those on its pure end members."]}}